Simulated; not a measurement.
{"material": "amorphous Ga₉Se₈₂S₉", "nominal_atomic_percent": {"Ga": 9.0, "S": 9.0, "Se": 82.0}, "how_its_cells_were_made": "A learned potential (a NEP) cooled 6 melts of about 100 atoms (starting temperature 1200 K) at 0.7 K/ps, under 0.3 GPa, and another, PET-MAD, annealed them. VASP, in r²SCAN+rVV10 without spin, then relaxed each glass's atoms and volume at 0 K. The melts were cooled under a load, which was chosen to bring six trial glasses near their measured densities. So fast a quench leaves more disorder than a real glass has, and the composition may really crystallise or unmix.", "cell": "Number 6 of 6. One cell's values scatter about the glass's.", "atoms_in_the_cell": {"Ga": 10, "S": 9, "Se": 84}, "structure": {"method": "A learned potential's quench, last relaxed in r²SCAN+rVV10 by our DFT code.", "cubic_cell_side_angstrom": 14.494, "positions_angstrom": {"Ga": [[6.86, 6.31, 8.61], [6.13, 6.53, 12.13], [7.98, 9.04, 0.08], [4.96, 9.17, 9.44], [9.08, 3.54, 8.14], [11.36, 9.37, 8.56], [7.9, 9.45, 7.16], [12.02, 8.08, 11.33], [8.5, 8.98, 10.7], [9.48, 5.5, 11.13]], "S": [[10.68, 0.26, 3.82], [12.22, 6.3, 2.5], [8.86, 7.07, 9.51], [9.9, 14.02, 9.83], [1.76, 5.57, 1.39], [5.12, 6.93, 10.03], [10.09, 9.7, 6.77], [7.08, 8.65, 12.5], [13.27, 5.58, 4.11]], "Se": [[13.43, 1.62, 5.67], [13.37, 10.58, 5.29], [4.56, 6.23, 13.91], [13.56, 7.86, 1.66], [12.54, 7.38, 9.09], [0.74, 3.7, 1.95], [2.89, 8.62, 12.42], [2.44, 6.34, 6.98], [10.47, 3.61, 10.06], [4.03, 9.33, 7.2], [8.97, 2.85, 1.93], [8.48, 11.89, 4.58], [6.48, 0.04, 9.94], [0.54, 9.52, 8.47], [2.46, 6.39, 4.67], [3.33, 12.19, 0.32], [1.77, 0.97, 3.81], [2.9, 10.11, 3.27], [1.05, 7.67, 11.38], [2.35, 14.03, 11.79], [11.16, 9.84, 0.43], [0.07, 8.68, 5.32], [7.38, 0.84, 6.39], [5.79, 0.2, 13.2], [2.73, 0.09, 9.49], [12.32, 14.12, 5.24], [1.46, 4.04, 11.14], [6.64, 10.91, 5.59], [3.55, 1.65, 1.04], [1.79, 10.7, 1.29], [8.91, 7.3, 1.4], [0.87, 12.23, 11.54], [9.91, 4.12, 0.13], [13.65, 4.3, 11.42], [4.53, 8.56, 2.55], [6.02, 4.94, 0.75], [12.93, 6.95, 5.78], [10.61, 10.14, 10.8], [6.75, 3.95, 8.41], [11.18, 9.99, 2.85], [5.01, 12.86, 3.42], [13.28, 13.05, 12.23], [9.25, 11.05, 14.37], [7.79, 0.29, 14.45], [4.03, 13.33, 5.64], [13.92, 9.11, 12.37], [12.8, 0.33, 0.94], [9.46, 1.05, 13.01], [4.75, 2.26, 13.59], [10.9, 13.72, 1.93], [7.48, 4.61, 12.09], [8.77, 5.41, 4.91], [0.44, 6.76, 0.08], [6.63, 7.51, 6.57], [10.03, 3.67, 3.83], [13.28, 1.12, 9.34], [8.95, 9.75, 3.35], [5.34, 4.39, 5.74], [12.24, 3.76, 0.27], [4.62, 2.1, 5.76], [4.94, 10.73, 13.91], [11.96, 13.68, 9.14], [1.85, 13.34, 4.87], [6.07, 10.09, 1.48], [1.35, 2.12, 0.32], [12.44, 2.51, 7.64], [9.56, 1.45, 7.03], [7.13, 13.6, 3.24], [2.27, 2.32, 5.65], [4.61, 1.44, 9.66], [2.32, 10.93, 7.61], [3.62, 10.39, 11.02], [13.89, 12.98, 0.08], [6.88, 6.45, 2.34], [9.81, 13.43, 11.94], [12.89, 2.54, 12.85], [10.74, 6.7, 12.74], [0.64, 4.87, 7.6], [7.1, 10.38, 9.31], [4.21, 4.98, 3.75], [13.37, 10.98, 7.9], [6.81, 13.57, 7.81], [10.13, 5.34, 6.77], [1.61, 3.19, 8.93]]}}, "density": {"method": "The volume that VASP's r²SCAN+rVV10 gave after the learned potential's quench.", "known_error": "It was about 4% under the measured density in 32 chalcogenide glasses and films.", "g_per_cm3": 4.16}, "thermal_conductivity": {"method": "Calculated by the harmonic theory of Allen and Feldman, in r²SCAN+rVV10 without spin, by our plane-wave PAW DFT code. That relaxed the cell's atoms again at its volume, to 0.003 eV/Å, and found its force constants by perturbation theory, at 420 eV and Γ. They were interpolated to 4×4×4 wavevectors. The long-ranged forces of the Born charges are left out in this cell, where the filled and empty levels at that k-point, which may be a defect's, lie within 0.5 eV, and the levels there are smeared by 0.05 eV. A mode's diffusivity sums its couplings to the others by the heat flux, and we gave that sum's delta function a Gaussian's standard deviation of 0.36 meV, which is four spacings of the lower half of the modes. The modes have Bose–Einstein statistics, and the structure is frozen at every temperature. Anharmonicity, the long free paths of sound waves, any electrons' heat and a film's interfaces are left out.", "known_error": "It usually reads low, and it failed its check on changes. For about 35 chalcogenide glasses and films at room temperature, it gave a median of about 0.75 of the measured value, and 0.6 to 1.15 for eight in ten. Most bulk selenides read about 0.7, as did Ge₂Sb₂Te₅, the best-measured film, while one laboratory's films and two Te-rich glasses mostly read high. It followed the changes among bulk Ge–Ga–Se glasses, but among like tellurides it did worse than assuming none. Other temperatures are unchecked, and many such glasses soften or crystallise below 600 K.", "at_300_k_w_per_m_k": 0.13, "along_x_y_and_z_at_300_k_w_per_m_k": [0.153, 0.0917, 0.145], "by_temperature_w_per_m_k": {"100 K": 0.12, "150 K": 0.126, "200 K": 0.128, "250 K": 0.129, "300 K": 0.13, "400 K": 0.131, "500 K": 0.131, "600 K": 0.131}}, "run_times": ["r²SCAN+rVV10 relaxation, perturbation theory and Allen–Feldman sums in our DFT code (103 atoms): 4,444 s on 16 vCPUs (AMD EPYC)."]}